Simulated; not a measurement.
{"formula": "PmTb2HoN4", "space_group": "P2/m", "property": "refractive index and optical absorption", "method": {"name": "r²SCAN by independent particles, moved to HSE06's gap, without excitons, local fields, phonons or spin–orbit coupling", "program": "our DFT code", "known_error": "We have no test with 4f electrons held in the core, and in our tests on 54 other crystals with direct gaps over 1.2 eV, it missed the refractive index measured below the gap by 3% on average."}, "notes": ["The onsets share the error of HSE06's gap. In our tests on six semiconductors with 4f electrons in the core, HSE06's gap was narrower than the measured one, mostly an edge of absorption, by 0.35 eV on average and by up to 0.6.", "The remaining notes are on the crystal's structure and ground state.", "Pm, Tb and Ho are calculated as trivalent, with their 4f electrons held in the core, so those moments and levels are left out. Their PAW files are pslibrary's, regenerated with an added f projector that was set by agreement with VASP."], "caution": "The crystal's structure or ground state is in some doubt; see the notes after the results.", "values": {"refractive_index_at_long_wavelengths": 3.31, "electronic_permittivity": 10.9, "refractive_index_at_589_nm": 2.83, "birefringence_at_long_wavelengths": 0.013, "birefringence_at_589_nm": 0.01, "abbe_number": null, "onset_of_direct_absorption_at_1_per_μm_eV": 0.89, "onset_above_band_gap_eV": 0.15, "onset_of_direct_absorption_at_10_per_μm_eV": 1.13, "direct_absorption_at_589_nm_per_μm": 22, "efficiency_of_an_ideal_solar_cell_0.5_μm_thick_by_direct_absorption_percent": 22.8}, "structure": {"cell": {"a": 6.067, "b": 3.503, "c": 6.069, "beta": 109.46}, "sites": [["Pm", "1a", 0, 0, 0], ["Tb", "1e", 0.5, 0.5, 0], ["Tb", "1g", 0.5, 0, 0.5], ["Ho", "1f", 0, 0.5, 0.5], ["N", "2m", 0.2505, 0, 0.7454], ["N", "2n", 0.2541, 0.5, 0.2563]], "relaxed_in": "r²SCAN", "starting_structure": "a calculated one from the Alexandria database"}, "ground_state": {"method": "r²SCAN", "program": "our DFT code", "energy_above_hull_meV_per_atom": 18, "magnetic_order_without_4f_moments": "none"}, "notes_on_the_results": {"notes": ["Every transition is moved up by 0.48 eV, which makes the least direct gap 0.74 eV, as in HSE06. That is also its band gap.", "The transition across r²SCAN's least direct gap, at Γ, is weak: its Kane energy 2|p|²/m is 0.19 eV, as a mean over polarisations. That is summed over the 3 transitions within about 0.03 eV of the lowest. The first transition at that point whose mean Kane energy is 1 eV or more lies 0.33 eV higher.", "The polarisations' onsets lie close together: their spread, from where one reaches 1 per μm to where all do, is 0.08 eV.", "Up to 8 eV, the mean ε₂, smoothed by 0.1 eV, has a peak of 7.4 at 1.3 eV.", "Light of 589 nm lies above the direct gap, so the index there is the real part of a complex one, which we haven't tested and which can change fast with the wavelength. The mean index doesn't rise from 656 nm to 486, where it is 2.93 and 2.67, so it has no Abbe number.", "Sunlight (AM1.5G) offers 58.5 mA/cm² above the band gap of 0.74 eV, of which a film 500 nm thick on a mirror, with no reflection at its front, absorbs 54.3. With only the radiative loss of a perfect absorber with that gap, a film's efficiency would be 22.8%. That is as uncertain as the absorption near the edge.", "The shift exceeds the gap that it corrects, so the strength of the absorption near the edge is uncertain. The 4f electrons of Pm, Tb and Ho are held in the core, so every transition from or to them is missing, and the real crystal can absorb light below these onsets.", "The remaining notes are on the crystal's structure and ground state.", "In r²SCAN, a gap as narrow as this crystal's is often half the real one, or less."]}, "run_times": {"this_property": ["Our DFT code, HSE06 single point with band energies, 2 runs (8 atoms, 128 k-points): 1.7 min (bands at 1 k-point) and 3.7 min (bands at 5 k-points) on 16 vCPUs (Intel Xeon).", "Our DFT code, r²SCAN single point with independent-particle optics (8 atoms, 250 k-points, 78 bands, k·p interpolation between the k-points): 2.2 min on 4 vCPUs (Intel Xeon).", "Our DFT code, r²SCAN single point with independent-particle optics (8 atoms, 250 k-points, 1 k-point for the optics, 31 empty bands): 39 s on 4 vCPUs (Intel Xeon).", "Together these used 98 vCPU-minutes."]}}